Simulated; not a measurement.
{"formula": "Ca2AgAu", "space_group": "Amm2", "property": "relaxed structure and formation energy", "method": {"name": "r²SCAN", "program": "dft", "known_error": "On alloys and other crystals with few anions or none in our tests, it missed measured formation enthalpies by 0.05 eV per atom and volumes by 1.5% on average. Its competing phases and elements may have used any of our builds. Put on one zero, their energies agreed within 0.13 meV per atom in nine of ten, but about one magnetic run in fifty ended in another state."}, "notes": ["A learned potential took the relaxation's first steps, and DFT finished it. No distortion of lower symmetry was looked for, except any that an order of spins or orbitals brings, so the crystal may be unstable against one.", "The values with spin–orbit coupling rest on a further run, with no atom moved. All the others leave it out.", "The hull is built from a list of measured and predicted phases of these elements, in the same method. Most of those were relaxed by a learned potential and then loosely by DFT, which in a few left the potential's cell as it was.", "In our tests the cohesive energies of 22 transition metals missed by 0.4 eV per atom on average, and a compound carries its elements' errors in proportion.", "The states at the Fermi level are averaged over about 0.1 eV.", "A label such as Ca1 counts that element's sites, in the structure's order.", "The formation energy is relative to fcc Ca, fcc Ag and fcc Au."], "values": {"formation_energy_eV_per_atom": -0.583, "energy_above_hull_meV_per_atom": 0, "cohesive_energy_eV_per_atom": 3.2, "band_gap_eV": 0.0, "states_at_fermi_level_per_eV_per_atom": 0.63, "unenhanced_sommerfeld_coefficient_mJ_per_K2_per_mol_of_atoms": 1.48, "density_g_per_cm3": 6.17, "volume_Å3_per_atom": 25.9, "magnetic_order": "none", "formation_energy_with_spin_orbit_eV_per_atom": -0.587, "band_gap_with_spin_orbit_eV": 0.0, "states_at_fermi_level_with_spin_orbit_per_eV_per_atom": 0.63, "dimensions_of_bonding": 3, "is_polar": true, "nearest_neighbours_Å": {"Ag–Au": 2.86, "Ca–Ag": 3.14, "Ca–Au": 3.14}, "neighbours": {"Ca1": "3 Ag (2 at 3.14 and 1 at 3.17 Å), 4 Au at 3.14 Å and 6 Ca (2 at 3.89 and 4 at 3.91 Å)", "Ca2": "3 Au (1 at 3.14 and 2 at 3.16 Å), 4 Ag at 3.15 Å and 6 Ca (2 at 3.89 and 4 at 3.91 Å)", "Ag": "2 Au at 2.86 Å and 7 Ca (2 at 3.14, 4 at 3.15 and 1 at 3.17 Å)", "Au": "2 Ag at 2.86 Å and 7 Ca (5 at 3.14 and 2 at 3.16 Å)"}, "lowest_mixture_of_other_formulas": [{"formula": "Ca4AgAu3", "space_group": "Pmm2", "share_of_atoms": 0.5, "formation_energy_eV_per_atom": -0.715, "structure_is_from": "Alexandria"}, {"formula": "Ca4Ag3Au", "space_group": "Pmm2", "share_of_atoms": 0.5, "formation_energy_eV_per_atom": -0.444, "structure_is_from": "OQMD"}], "energy_above_that_mixture_meV_per_atom": -3}, "structure": {"cell": {"a": 4.605, "b": 4.038, "c": 11.141}, "sites": [["Ca", "2a", 0, 0, 0], ["Ca", "2b", 0.5, 0, 0.2813], ["Ag", "2a", 0, 0, 0.7159], ["Au", "2b", 0.5, 0, 0.563]], "relaxed_in": "r²SCAN", "before_relaxation": {"source": "a calculated one from the Open Quantum Materials Database", "space_group": "Amm2", "cell": {"a": 4.584, "b": 4.037, "c": 11.316}, "sites": [["Ca", "2a", 0, 0, 0], ["Ca", "2b", 0.5, 0, 0.2817], ["Ag", "2a", 0, 0, 0.719], ["Au", "2b", 0.5, 0, 0.5596]]}}, "notes_on_the_results": {"notes": ["Another structure of this formula, one from OQMD in space group Pmc2_1, lies 3 meV per atom below the crystal, which counts as a tie, and has nearly the same volume.", "No lower state came from starting with parallel or opposed spins."]}, "run_times": {"relaxation_and_ground_state": ["The learned potential PET-MAD, first guess at the structure, which DFT may not use (4 atoms): 15 s on 4 vCPUs (AMD EPYC).", "r²SCAN single point, 9 runs: from 9 s (4 atoms, 320 k-points, light settings) to 35 s (8 atoms, 160 k-points, spin-polarised, light settings) on 4 vCPUs (AMD EPYC), summing to 2.6 min.", "r²SCAN single point, 2 runs (8 atoms, 192 k-points, spin-polarised, light settings): 13 to 16 s each on 16 vCPUs (AMD EPYC).", "r²SCAN relaxation (4 atoms, 420 k-points, 5 steps): 21 s on 4 vCPUs (AMD EPYC).", "r²SCAN relaxation (4 atoms, 2,112 k-points, 6 steps): 24 s on 16 vCPUs (AMD EPYC).", "r²SCAN single point with band energies (4 atoms, 420 k-points, bands at 318 k-points): 19 s on 4 vCPUs (AMD EPYC).", "r²SCAN single point with density of states (4 atoms, 1,755 k-points): 15 s on 16 vCPUs (AMD EPYC).", "r²SCAN+SOC single point with density of states (4 atoms, 1,755 k-points): 35 s on 16 vCPUs (Intel Xeon).", "Together these used 41 vCPU-minutes."]}}